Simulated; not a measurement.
{"formula": "Ca3Rh2Ge4", "space_group": "C2/m", "property": "plasma frequency and Fermi velocity", "method": {"name": "r²SCAN", "program": "The DFT code and BoltzTraP2 26.3.1", "known_error": "In our tests on 28 metals, its plasma frequencies missed the measured ones by 13% in the median and were mostly too high, most of all in the magnets Fe and FeSn, at 1.7 and 2.6 times the measured."}, "notes": ["BoltzTraP2 interpolated the bands from 853 irreducible k-points. The sums over the Fermi surface are at 300 K, without spin–orbit coupling. The plasma frequency is Drude's, unscreened. All electrons are taken to have one mean free path λ, which isn't calculated. Correlations that make electrons heavier are left out."], "values": {"plasma_frequency_eV": 3.09, "rms_fermi_velocity_1e5_m_per_s": 3.84, "resistivity_times_mean_free_path_1e-16_ohm_m2": 21.0, "lowest_plasma_frequency_eV": 2.31, "highest_plasma_frequency_eV": 3.46, "resistivity_times_mean_free_path_along_best_axis_1e-16_ohm_m2": 17.2, "resistivity_times_mean_free_path_along_worst_axis_1e-16_ohm_m2": 32.1}, "structure": {"cell": {"a": 11.011, "b": 4.285, "c": 8.226, "beta": 106.84}, "sites": [["Ca", "2a", 0, 0, 0], ["Ca", "4i", 0.3864, 0, 0.306], ["Rh", "4i", 0.3082, 0, 0.6351], ["Ge", "4i", 0.1039, 0, 0.4071], ["Ge", "4i", 0.2767, 0, 0.9193]], "relaxed_in": "r²SCAN", "starting_structure": "a calculated one from the Alexandria database"}, "ground_state": {"method": "r²SCAN", "program": "dft", "energy_above_hull_meV_per_atom": 56, "magnetic_order": "none"}, "notes_on_the_results": {"notes": ["The plasma frequency is 3.46 eV along b, 3.37 at 10° from [10−1] and 2.31 at 20° from the normal to the ab plane, with a root mean square of 3.09. On their own k-mesh, these sums have 0.51 states per eV and atom at the Fermi level.", "The resistivity times λ is 17.2 × 10⁻¹⁶ Ω m² along b, 18.8 at 20° from a and 32.1 at 20° from the normal to the ab plane, with a harmonic mean of 21.0."]}, "run_times": {"this_property": ["r²SCAN single point with band energies, 5 runs (9 atoms, 240 k-points): from 12 s (bands at 134 k-points) to 23 s (bands at 320 k-points) on 16 vCPUs (AMD EPYC), summing to 89 s.", "BoltzTraP2, band interpolation and Boltzmann transport, 3 runs (9 atoms, 5 bands): from 3 s (134 irreducible k-points) to 5 s (853 irreducible k-points) on 4 vCPUs (AMD EPYC), summing to 12 s.", "Together these used 25 vCPU-minutes."]}}